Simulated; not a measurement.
{"formula": "CoRhAs", "space_group": "P4/nmm", "property": "magnetic ordering temperature, exchange couplings and magnons", "method": {"name": "r²SCAN linear response, with a classical Monte Carlo", "program": "The DFT code and UppASD 6.0.2"}, "notes": ["The spins are turned slightly, with all the electrons free to relax, and the energy is mapped on E = −Σ J e·e over pairs of unit vectors, so a positive J favours parallel spins.", "The model leaves out anisotropy, which can hold a collinear order against a small gain.", "The Curie–Weiss temperature is much rougher than an ordering temperature, and can have the wrong sign where couplings compete.", "A coupling's neighbours are the number of such pairs that an atom of its first site has, on average.", "The remaining notes are on the crystal's structure and ground state.", "r²SCAN puts the magnetic metals Cr, Fe and Co too low in energy beside many of their compounds, so one that has been made can seem unstable, most of all where that element is among its competing phases.", "r²SCAN can give a metal moments that are too large, or that the real one lacks, and can choose the wrong order."], "caution": "Some of these results are doubtful; see the notes after them.", "structure": {"origin_choice": 2, "cell": {"a": 3.614, "c": 6.002}, "sites": [["Co", "2a", 0.75, 0.25, 0], ["Rh", "2c", 0.25, 0.25, 0.3622], ["As", "2c", 0.25, 0.25, 0.7564]], "relaxed_in": "r²SCAN", "starting_structure": "a calculated one from the Alexandria database"}, "values": {"neel_temperature_K": null, "mean_field_temperature_K": null, "curie_weiss_temperature_K": 18, "model_keeps_the_order": false, "magnon_bandwidth_meV": null, "mean_spins_with_what_they_induce_μB": {"Co": 0.86}, "chief_couplings": [{"pair": "Co–Co", "distance_Å": 2.56, "neighbours": 2, "spins": "parallel", "J_meV": 11.7}, {"pair": "Co–Co", "distance_Å": 2.56, "neighbours": 2, "spins": "opposed", "J_meV": -2.6}, {"pair": "Co–Co", "distance_Å": 3.61, "neighbours": 2, "spins": "opposed", "J_meV": -1.5}, {"pair": "Co–Co", "distance_Å": 3.61, "neighbours": 2, "spins": "parallel", "J_meV": -1.1}, {"pair": "Co–Co", "distance_Å": 5.11, "neighbours": 4, "spins": "opposed", "J_meV": -0.6}, {"pair": "Co–Co", "distance_Å": 6.0, "neighbours": 2, "spins": "opposed", "J_meV": -1.0}, {"pair": "Co–Co", "distance_Å": 6.52, "neighbours": 4, "spins": "parallel", "J_meV": 1.3}, {"pair": "Co–Co", "distance_Å": 6.52, "neighbours": 4, "spins": "opposed", "J_meV": 0.8}, {"pair": "Co–Co", "distance_Å": 7.01, "neighbours": 8, "spins": "half opposed", "J_meV": -0.8}, {"pair": "Co–Co", "distance_Å": 7.67, "neighbours": 2, "spins": "opposed", "J_meV": -2.9}, {"pair": "Co–Co", "distance_Å": 7.67, "neighbours": 2, "spins": "parallel", "J_meV": -0.9}]}, "ground_state": {"method": "r²SCAN", "program": "dft", "energy_above_hull_meV_per_atom": 108, "magnetic_order": "antiferromagnetic"}, "notes_on_the_results": {"notes": ["In this calculation it is a metal. The moment on Rh (0.10 μB) counts as induced, and not as a spin. Induced moments are by Hirshfeld's partitioning.", "All of one atom's couplings add up to: Co +41.4 meV. In such a sum each counts as positive where it favours this order. The model fades them out between 12 and 24 Å, and each sum is of the faded ones, though the chief couplings are given whole. Pairs that the crystal's symmetry relates have different couplings in this order, which no Heisenberg model on a rigid lattice would give. One cause may be that the order strains the cell, so that the pairs' lengths differ from those listed by up to 0.04 Å. The couplings are therefore averaged for all but the magnons, and then add up to: Co +4.79 meV. In the model, parallel spins lie 0.03 meV per spin above this order, with the structure held.", "Cooled in UppASD, the model ends in a spiral or canted state, 7.1 meV per spin below this order. That gain is 74.8% of the cooled state's energy. In that state the Co–Co pairs at 2.56 Å that are opposed in this order have a mean cosine of +0.67, and the Co–Co pairs at 7.67 Å that are parallel in this order have a mean cosine of −0.98.", "In a classical Monte Carlo (UppASD) the cooled state orders at 43 K, against 74 K in mean field. Since that state isn't the collinear order that was calculated, neither of its temperatures is given as a value. Couplings from small turns may not hold so far from the calculated order, so they suggest only that turning some spins would lower it. Moments this small change their size as they turn, which the model leaves out, so the temperatures may be wrong by a factor of two or more.", "The response is on a k-mesh of 540 points, with a smearing of 0.1 eV.", "A metal's distant couplings converge slowly. In our test on 142 metals of up to 16 atoms, by the force theorem, a k-mesh 1.5 times as fine, with the couplings faded out by 36 Å, changed the mean-field temperature by a median 1%. It changed those stiffnesses and magnon speeds that we would give as values by a median 3%, and one in ten by over 14%, and it reversed the order's stability against small turns in 9 of the metals.", "The remaining notes are on the crystal's structure and ground state.", "In its magnetic order, a distortion strains the crystal by up to 0.6% and shifts atoms by up to 0.02 Å, which is averaged out in the structure that is given."]}, "run_times": {"this_property": ["r²SCAN single point (12 atoms, 96 k-points, spin-polarised, light settings): 11 s on 4 vCPUs (AMD EPYC).", "r²SCAN single point with exchange couplings (12 atoms, 540 k-points, spin-polarised): 6.5 min on 16 vCPUs (Intel Xeon).", "UppASD, classical Heisenberg Monte Carlo temperature scan with the model's ground state and spin waves (4 spins and 2,928 couplings per cell, supercells of some thousands of spins): 6.8 min on 4 vCPUs (AMD EPYC).", "Together these used 2.2 vCPU-hours."]}}